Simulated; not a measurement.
{"series": "The ions of MoCl4(PMe3)ₙ, in the gas", "what_changes": "the number of PMe3 ligands, n", "about": "These values are gathered from the members' own records, and the series may have further members that aren't given here. A pair of members is compared in the methods that have both. The methods disagree on it if two put it in opposite orders, each by more than any stated margin, and it's otherwise too close to tell if one is within that margin. Signs are counted likewise. A percentage is null where the mean size is within the margin. Agreement between methods doesn't show that they're right.", "quantities": [{"quantity": "the vertical ionisation energy, in eV", "methods_and_checks": ["Single points in PySCF, in a triple-zeta basis with diffuse functions (quadruple zeta for CCSD(T)), on ωB97X-D3(BJ) structures, with a shared spin–orbit shift and, unless the value is vertical, zero-point energy. A member may never have been made. The check that follows covers only the members that are marked as within it. On 24 measured vertical ionisation energies of transition metals' compounds (d⁰ and d¹⁰ halides and oxides, metallocenes and two carbonyls), ωB97M-V is off by a mean of 0.22 eV (2.3%), which passes the limit of 5% that was set beforehand, as do its trends."], "members": [{"member": "MoCl4", "ωB97M-V": 9.15, "PBE0-D3(BJ)": 8.98, "r²SCAN-D4": 8.7, "B2GP-PLYP-D3(BJ)": 8.69, "CCSD(T)": 8.89}, {"member": "MoCl4(PMe3)", "ωB97M-V": 8.35, "PBE0-D3(BJ)": 8.11, "r²SCAN-D4": 7.83, "B2GP-PLYP-D3(BJ)": 7.9}, {"member": "MoCl4(PMe3)2", "note": "ωB97M-V lies 0.34 eV outside the other functionals' range for this value, so the main value is unsure. In smaller compounds of transition metals where it did so, CCSD(T) usually lay towards the others.", "ωB97M-V": 7.98, "PBE0-D3(BJ)": 7.63, "r²SCAN-D4": 7.34, "B2GP-PLYP-D3(BJ)": 7.49}], "agreement": {"margin": 0.05, "all methods": {"on_each_member's_sign": {"agree": 3, "disagree": 0}, "on_each_pair's_order": {"agree": 3, "disagree": 0}}, "PBE0-D3(BJ) against ωB97M-V": {"on_each_member's_sign": {"agree": 3, "disagree": 0}, "on_each_pair's_order": {"agree": 3, "disagree": 0}, "mean_difference": -0.253, "mean_absolute_difference_as_percent_of_the_mean_size": 3.0, "mean_absolute_difference_in_changes_between_members_as_percent_of_their_mean_size": 15.4}, "r²SCAN-D4 against ωB97M-V": {"on_each_member's_sign": {"agree": 3, "disagree": 0}, "on_each_pair's_order": {"agree": 3, "disagree": 0}, "mean_difference": -0.537, "mean_absolute_difference_as_percent_of_the_mean_size": 6.3, "mean_absolute_difference_in_changes_between_members_as_percent_of_their_mean_size": 16.2}, "B2GP-PLYP-D3(BJ) against ωB97M-V": {"on_each_member's_sign": {"agree": 3, "disagree": 0}, "on_each_pair's_order": {"agree": 3, "disagree": 0}, "mean_difference": -0.467, "mean_absolute_difference_as_percent_of_the_mean_size": 5.5, "mean_absolute_difference_in_changes_between_members_as_percent_of_their_mean_size": 3.4}}}, {"quantity": "the adiabatic ionisation energy, in eV", "methods_and_checks": ["Single points in PySCF, in a triple-zeta basis with diffuse functions (quadruple zeta for CCSD(T)), on ωB97X-D3(BJ) structures, with a shared spin–orbit shift and, unless the value is vertical, zero-point energy. A member may never have been made. Each ion has the lowest form that any start reached. Other isomers weren't searched for, and may lie lower. The check that follows covers only the members that are marked as within it. On 23 measured adiabatic ionisation energies of transition metals' compounds (small oxides, carbonyls, Cp compounds and three monofluorides), ωB97M-V is off by a mean of 0.22 eV (2.9%), which passes the limit of 5% that was set beforehand, as do its trends."], "members": [{"member": "MoCl4", "ωB97M-V": 8.97, "PBE0-D3(BJ)": 8.8, "r²SCAN-D4": 8.61, "B2GP-PLYP-D3(BJ)": 8.61, "CCSD(T)": 8.79}, {"member": "MoCl4(PMe3)", "ωB97M-V": 8.17, "PBE0-D3(BJ)": 7.94, "r²SCAN-D4": 7.77, "B2GP-PLYP-D3(BJ)": 7.79}, {"member": "MoCl4(PMe3)2", "ωB97M-V": 7.4, "PBE0-D3(BJ)": 7.14, "r²SCAN-D4": 7.04, "B2GP-PLYP-D3(BJ)": 6.99}], "agreement": {"margin": 0.05, "all methods": {"on_each_member's_sign": {"agree": 3, "disagree": 0}, "on_each_pair's_order": {"agree": 3, "disagree": 0}}, "PBE0-D3(BJ) against ωB97M-V": {"on_each_member's_sign": {"agree": 3, "disagree": 0}, "on_each_pair's_order": {"agree": 3, "disagree": 0}, "mean_difference": -0.22, "mean_absolute_difference_as_percent_of_the_mean_size": 2.7, "mean_absolute_difference_in_changes_between_members_as_percent_of_their_mean_size": 5.7}, "r²SCAN-D4 against ωB97M-V": {"on_each_member's_sign": {"agree": 3, "disagree": 0}, "on_each_pair's_order": {"agree": 3, "disagree": 0}, "mean_difference": -0.373, "mean_absolute_difference_as_percent_of_the_mean_size": 4.6, "mean_absolute_difference_in_changes_between_members_as_percent_of_their_mean_size": 2.5}, "B2GP-PLYP-D3(BJ) against ωB97M-V": {"on_each_member's_sign": {"agree": 3, "disagree": 0}, "on_each_pair's_order": {"agree": 3, "disagree": 0}, "mean_difference": -0.383, "mean_absolute_difference_as_percent_of_the_mean_size": 4.7, "mean_absolute_difference_in_changes_between_members_as_percent_of_their_mean_size": 3.2}}}, {"quantity": "the adiabatic electron affinity, in eV", "methods_and_checks": ["Single points in PySCF, in a triple-zeta basis with diffuse functions (quadruple zeta for CCSD(T)), on ωB97X-D3(BJ) structures, with a shared spin–orbit shift and, unless the value is vertical, zero-point energy. A member may never have been made. Each ion has the lowest form that any start reached. Other isomers weren't searched for, and may lie lower. The check that follows covers only the members that are marked as within it. On 36 measured adiabatic electron affinities of transition metals' compounds (mostly oxides and carbonyls, with only two halides), ωB97M-V is off by a mean of 0.20 eV (9.8%), which passes the limit of 12% that was set beforehand, as do its trends."], "members": [{"member": "MoCl4", "ωB97M-V": 2.92, "PBE0-D3(BJ)": 2.69, "r²SCAN-D4": 2.51, "B2GP-PLYP-D3(BJ)": 2.66, "CCSD(T)": 2.83}, {"member": "MoCl4(PMe3)", "ωB97M-V": 2.83, "PBE0-D3(BJ)": 2.59, "r²SCAN-D4": 2.49, "B2GP-PLYP-D3(BJ)": 2.56}, {"member": "MoCl4(PMe3)2", "ωB97M-V": 2.9, "PBE0-D3(BJ)": 2.63, "r²SCAN-D4": 2.52, "B2GP-PLYP-D3(BJ)": 2.62}], "agreement": {"margin": 0.05, "all methods": {"on_each_member's_sign": {"agree": 3, "disagree": 0}, "on_each_pair's_order": {"agree": 0, "disagree": 0, "too_close_to_tell": 3}}, "PBE0-D3(BJ) against ωB97M-V": {"on_each_member's_sign": {"agree": 3, "disagree": 0}, "on_each_pair's_order": {"agree": 1, "disagree": 0, "too_close_to_tell": 2}, "mean_difference": -0.247, "mean_absolute_difference_as_percent_of_the_mean_size": 8.6, "mean_absolute_difference_in_changes_between_members_as_percent_of_their_mean_size": 44.4}, "r²SCAN-D4 against ωB97M-V": {"on_each_member's_sign": {"agree": 3, "disagree": 0}, "on_each_pair's_order": {"agree": 0, "disagree": 0, "too_close_to_tell": 3}, "mean_difference": -0.377, "mean_absolute_difference_as_percent_of_the_mean_size": 13.1, "mean_absolute_difference_in_changes_between_members_as_percent_of_their_mean_size": 77.8}, "B2GP-PLYP-D3(BJ) against ωB97M-V": {"on_each_member's_sign": {"agree": 3, "disagree": 0}, "on_each_pair's_order": {"agree": 2, "disagree": 0, "too_close_to_tell": 1}, "mean_difference": -0.27, "mean_absolute_difference_as_percent_of_the_mean_size": 9.4, "mean_absolute_difference_in_changes_between_members_as_percent_of_their_mean_size": 22.2}}}, {"quantity": "the peak of the total cross section for ionisation by electrons, in Å²", "methods_and_checks": ["The binary-encounter-Bethe (BEB) model, on PySCF's Hartree–Fock orbitals with its threshold moved to DFT's ionisation energy, or on G₀W₀'s levels from ωB97X-D3(BJ). Both have core potentials beyond Ne. On 1 measured peak cross section of a transition metal's compound, BEB on Hartree–Fock's levels is off by 0.30 Å² (2.0%), but that is too few to judge."], "members": [{"member": "MoCl4", "BEB on Hartree–Fock's levels": 15.7, "BEB on G₀W₀'s levels": 18.2}, {"member": "MoCl4(PMe3)", "BEB on Hartree–Fock's levels": 27.9, "BEB on G₀W₀'s levels": 32.6}, {"member": "MoCl4(PMe3)2", "BEB on Hartree–Fock's levels": 41.4, "BEB on G₀W₀'s levels": 48.7}], "agreement": {"BEB on G₀W₀'s levels against BEB on Hartree–Fock's levels": {"on_each_member's_sign": {"agree": 3, "disagree": 0}, "on_each_pair's_order": {"agree": 3, "disagree": 0}, "mean_difference": 4.83, "mean_absolute_difference_as_percent_of_the_mean_size": 17.1, "mean_absolute_difference_in_changes_between_members_as_percent_of_their_mean_size": 18.7}}}, {"quantity": "the mean static electronic polarisability, in Å³", "methods_and_checks": ["ωB97M-V without its VV10 term, in PySCF, with all electrons in x2c-TZVPPall and diffuse functions. The polarisability is the electronic part alone, from the dipole in small static fields. The check that follows covers only the members that are marked as within it. On 16 measured polarisabilities (of hydrides, halides, three metallocenes and OsO4), ωB97M-V is off by a mean of 0.31 Å³ (3.6%), which passes the limit of 6% that was set beforehand, as do its trends."], "members": [{"member": "MoCl4", "ωB97M-V": 15.2}, {"member": "MoCl4(PMe3)", "ωB97M-V": 24.6}, {"member": "MoCl4(PMe3)2", "ωB97M-V": 34.4}]}]}